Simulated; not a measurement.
{"formula": "Pd6PtSn12", "space_group": "R-3", "property": "relaxed structure and formation energy", "method": {"name": "r²SCAN", "program": "dft", "known_error": "On alloys and other crystals with few anions or none in our tests, it missed measured formation enthalpies by 0.05 eV per atom and volumes by 1.5% on average. Its competing phases and elements may have used any of our builds. Put on one zero, their energies agreed within 0.13 meV per atom in nine of ten, but about one magnetic run in fifty ended in another state."}, "notes": ["A learned potential took the relaxation's first steps, and DFT finished it. No distortion of lower symmetry was looked for, except any that an order of spins or orbitals brings, so the crystal may be unstable against one.", "The values with spin–orbit coupling rest on a further run, with no atom moved. All the others leave it out.", "The hull is built from a list of measured and predicted phases of these elements, in the same method. Most of those were relaxed by a learned potential and then loosely by DFT, which in a few left the potential's cell as it was.", "In our tests the cohesive energies of 22 transition metals missed by 0.4 eV per atom on average, and a compound carries its elements' errors in proportion.", "The states at the Fermi level are averaged over about 0.1 eV.", "A label such as Sn1 counts that element's sites, in the structure's order.", "The formation energy is relative to fcc Pd (ferromagnetic in r²SCAN, unlike the real metal; the moments lower that metal by about 10 meV per Pd atom), fcc Pt and grey Sn.", "Our list of phases has no other structure of this formula, so none was compared.", "r²SCAN puts grey tin, the reference for Sn, about 0.1 eV per atom too far below white tin, the metal (against the real difference in Mehl et al., arXiv:2010.07168). So a metal's formation energy can be about 0.1 eV too high for each Sn atom, as our fit to measured intermetallics also finds, with a wide scatter. That changes its energy above the hull only where elemental Sn is a competing phase."], "values": {"formation_energy_eV_per_atom": -0.32, "energy_above_hull_meV_per_atom": 69, "cohesive_energy_eV_per_atom": 3.97, "band_gap_eV": 0.0, "states_at_fermi_level_per_eV_per_atom": 0.37, "unenhanced_sommerfeld_coefficient_mJ_per_K2_per_mol_of_atoms": 0.88, "density_g_per_cm3": 8.34, "volume_Å3_per_atom": 23.65, "magnetic_order": "none", "formation_energy_with_spin_orbit_eV_per_atom": -0.313, "band_gap_with_spin_orbit_eV": 0.0, "states_at_fermi_level_with_spin_orbit_per_eV_per_atom": 0.37, "dimensions_of_bonding": 3, "is_polar": false, "nearest_neighbours_Å": {"Pd–Sn": 2.68, "Pt–Sn": 2.68}, "neighbours": {"Pd": "7 Sn at 2.68 to 2.87 Å", "Pt": "6 Sn at 2.68 Å", "Sn1": "4 Pd at 2.68 to 2.81 Å and 5 Sn at 3.19 to 3.39 Å", "Sn2": "1 Pt at 2.68 Å, 3 Pd (1 at 2.69, 1 at 2.71 and 1 at 2.87 Å) and 5 Sn at 3.10 to 3.39 Å"}, "lowest_mixture_of_other_formulas": [{"formula": "Pd4PtSn10", "space_group": "R-3m", "share_of_atoms": 0.789, "formation_energy_eV_per_atom": -0.358, "structure_is_by_analogy": true}, {"formula": "PdSn", "space_group": "Pnma", "share_of_atoms": 0.21, "formation_energy_eV_per_atom": -0.503, "structure_is_from": "the Materials Project"}], "energy_above_that_mixture_meV_per_atom": 69}, "structure": {"cell": {"a": 11.852, "c": 11.083}, "sites": [["Pd", "18f", 0.0507, 0.254, 0.6562], ["Pt", "3a", 0, 0, 0], ["Sn", "18f", 0.042, 0.2254, 0.4043], ["Sn", "18f", 0.045, 0.2229, 0.8969]], "relaxed_in": "r²SCAN", "before_relaxation": {"source": "a calculated one from the Alexandria database", "space_group": "R-3", "cell": {"a": 11.96, "c": 11.211}, "sites": [["Pd", "18f", 0.0508, 0.2546, 0.6562], ["Pt", "3a", 0, 0, 0], ["Sn", "18f", 0.0421, 0.2244, 0.4043], ["Sn", "18f", 0.0454, 0.2223, 0.8963]]}}, "notes_on_the_results": {"notes": ["No lower state came from starting with parallel spins."]}, "run_times": {"relaxation_and_ground_state": ["The learned potential PET-MAD, first guess at the structure, which DFT may not use (19 atoms): 17 s on 4 vCPUs (AMD EPYC).", "r²SCAN single point (19 atoms, 3×3×3 k-mesh, spin-polarised): 25 s on 4 vCPUs (Intel Xeon).", "r²SCAN single point, 4 runs (19 atoms): from 14 s (100 k-points, light settings) to 47 s (250 k-points) on 16 vCPUs (Intel Xeon), summing to 96 s.", "r²SCAN relaxation, 2 runs (19 atoms, 5 steps): 30 s (100 k-points) and 35 s (250 k-points) on 16 vCPUs (Intel Xeon).", "r²SCAN single point with band energies (19 atoms, 5×5×5 k-mesh, bands at 108 k-points): 68 s on 16 vCPUs (Intel Xeon).", "r²SCAN single point with density of states (19 atoms, 54 k-points, 432-point k-mesh for the density of states): 39 s on 16 vCPUs (Intel Xeon).", "r²SCAN+SOC single point with density of states (19 atoms, 54 k-points, 432-point k-mesh for the density of states): 1.7 min on 16 vCPUs (Intel Xeon).", "Together these used 1.7 vCPU-hours."]}}